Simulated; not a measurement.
{"material": "amorphous Ti₀.₈Ba₀.₂O₁.₈ on GaN", "family": "amorphous insulators on GaN and silicon carbide", "design": {"channel": "GaN", "host": "Ti", "guest": "Ba", "share": 0.2, "nitrogen": 0}, "what": "one periodic stack of amorphous Ti₀.₈Ba₀.₂O₁.₈ and GaN(0001), with two interfaces", "formula": "Ba8Ga120Ti32H18N120O81", "method": "Quenched from the melt with the learned potential PET-MAD, and partly relaxed in r²SCAN with the channel's inner planes held. The barriers use this stack's line-up, HSE06 edges for the channel, and dielectric-dependent PBE0 edges for the vibrating glass. The channel is two mirrored halves, whose backs are capped with hydrogen and face each other across a gap.", "check_against_measurements": {"summary": "Barriers for holes were compared with 18 photoemission values from three groups, mostly of simple oxides on GaN. A change of insulator within one group's values was 0.63 eV off, against 1.03 eV for predicting no change, but among the metal oxides alone it was hardly better than predicting no change. Barriers for electrons failed the same check (1.6 eV off, no better than no change), and oxynitrides, the interface's own dipole and the other properties are unchecked.", "properties": {"barrier for holes": {"bar": "missed, with an error in a change of 0.63 eV, where 0.5 was allowed and predicting no change gives 1.03", "least_change_taken_as_resolved": "0.65 eV"}}, "failed": {"barrier for electrons": "an error in a change of 1.63 eV, against a bar of 0.50 and 1.60 for predicting no change"}}, "known_limit": "Against 12 measured cases on GaN and SiC, ten of this method's conduction edges were within about 0.8 eV, as often high as low. MgO's was about 3 eV too low, and that of an oxide of Al and Ti 1.5 eV too high. So a change in the barrier for electrons between insulators was no better than predicting none.", "caveats": ["By our own rule, a cell is partly crystallised if its cations' strongest Bragg peak is over half a perfect crystal's. Glassy ones have 0.15 to 0.4 of it, and some lie between.", "The hybrid's gaps of these glasses can miss those of real films by about 2 eV either way. Silica's is 9.9 eV against a measured 8.9 (Afanas'ev and Stesmans, 2000), and MgO's barriers on GaN are 2.3 eV for holes and 0.1 for electrons, against a measured 1.2 and 2.8 (Supardan and colleagues, 2019)."], "against_photoemission": "This very pair wasn't compared. In the check's TiO₂ on GaN, the insulator's conduction edge over the channel's valence edge is 0.53 eV above one group's measured value, and the barrier for holes is 0.34 eV above one group's measured value. This design may miss by another amount.", "quench_ps": 13.8, "partly_crystallised": false, "strongest_bragg_peak_of_the_cations": 0.222, "barriers_ev": {"electrons": 0.911, "holes": 0.968}, "r2scan_gap_at_one_k_point_ev": 2.345, "largest_force_left_ev_angstrom": 0.319, "structure_from_learned_potential": {"lattice_angstrom": [[9.567, 5.524, 0.0], [-9.567, 5.524, 0.0], [0.0, 0.0, 47.765]], "sites_fractional": [["Ga", 0.9958, 0.4955, 0.5856], ["Ga", 0.1658, 0.8318, 0.5846], ["Ga", 0.0005, 0.0066, 0.5911], ["Ga", 0.1671, 0.3364, 0.5862], ["Ga", 0.329, 0.6666, 0.5858], ["Ga", 0.3319, 0.1618, 0.5863], ["Ga", 0.4958, 0.4961, 0.5869], ["Ga", 0.6574, 0.8287, 0.5907], ["Ga", 0.4993, 0.0021, 0.5862], ["Ga", 0.6578, 0.3297, 0.5874], ["Ga", 0.8359, 0.664, 0.5909], ["Ga", 0.8305, 0.1669, 0.5859], ["N", 0.1613, 0.6627, 0.5726], ["N", 0.3325, 0.9984, 0.572], ["N", 0.1657, 0.1669, 0.5747], ["N", 0.3334, 0.5018, 0.5732], ["N", 0.4978, 0.8332, 0.5742], ["N", 0.4948, 0.3307, 0.5727], ["N", 0.668, 0.666, 0.5768], ["N", 0.8282, 0.9949, 0.5762], ["N", 0.6645, 0.1678, 0.5728], ["N", 0.828, 0.4972, 0.5747], ["N", 0.9967, 0.8361, 0.5762], ["N", 0.9983, 0.3308, 0.5728], ["Ga", 0.1662, 0.666, 0.5322], ["Ga", 0.3339, 0.0003, 0.5321], ["Ga", 0.1662, 0.1661, 0.5335], ["Ga", 0.3336, 0.5001, 0.5327], ["Ga", 0.5005, 0.8336, 0.5332], ["Ga", 0.4995, 0.3328, 0.5326], ["Ga", 0.6675, 0.667, 0.5345], ["Ga", 0.8326, 0.9985, 0.5342], ["Ga", 0.6663, 0.1672, 0.5326], ["Ga", 0.8321, 0.4998, 0.5335], ["Ga", 0.9985, 0.8339, 0.5341], ["Ga", 0.9998, 0.333, 0.5324], ["N", 0.0, 0.5, 0.5196], ["N", 0.1667, 0.8333, 0.5196], ["N", 0.0, 0.0, 0.5196], ["N", 0.1667, 0.3333, 0.5196], ["N", 0.3333, 0.6667, 0.5196], ["N", 0.3333, 0.1667, 0.5196], ["N", 0.5, 0.5, 0.5196], ["N", 0.6667, 0.8333, 0.5196], ["N", 0.5, 0.0, 0.5196], ["N", 0.6667, 0.3333, 0.5196], ["N", 0.8333, 0.6667, 0.5196], ["N", 0.8333, 0.1667, 0.5196], ["Ga", 0.0, 0.5, 0.4787], ["Ga", 0.1667, 0.8333, 0.4787], ["Ga", 0.0, 0.0, 0.4787], ["Ga", 0.1667, 0.3333, 0.4787], ["Ga", 0.3333, 0.6667, 0.4787], ["Ga", 0.3333, 0.1667, 0.4787], ["Ga", 0.5, 0.5, 0.4787], ["Ga", 0.6667, 0.8333, 0.4787], ["Ga", 0.5, 0.0, 0.4787], ["Ga", 0.6667, 0.3333, 0.4787], ["Ga", 0.8333, 0.6667, 0.4787], ["Ga", 0.8333, 0.1667, 0.4787], ["N", 0.1667, 0.6667, 0.4653], ["N", 0.3333, 1.0, 0.4653], ["N", 0.1667, 0.1667, 0.4653], ["N", 0.3333, 0.5, 0.4653], ["N", 0.5, 0.8333, 0.4653], ["N", 0.5, 0.3333, 0.4653], ["N", 0.6667, 0.6667, 0.4653], ["N", 0.8333, 1.0, 0.4653], ["N", 0.6667, 0.1667, 0.4653], ["N", 0.8333, 0.5, 0.4653], ["N", 0.0, 0.8333, 0.4653], ["N", 1.0, 0.3333, 0.4653], ["Ga", 0.1667, 0.6667, 0.4243], ["Ga", 0.3333, 1.0, 0.4243], ["Ga", 0.1667, 0.1667, 0.4243], ["Ga", 0.3333, 0.5, 0.4243], ["Ga", 0.5, 0.8333, 0.4243], ["Ga", 0.5, 0.3333, 0.4243], ["Ga", 0.6667, 0.6667, 0.4243], ["Ga", 0.8333, 1.0, 0.4243], ["Ga", 0.6667, 0.1667, 0.4243], ["Ga", 0.8333, 0.5, 0.4243], ["Ga", 0.0, 0.8333, 0.4243], ["Ga", 1.0, 0.3333, 0.4243], ["N", 0.0, 0.5, 0.4109], ["N", 0.1667, 0.8333, 0.4109], ["N", 0.0, 0.0, 0.4109], ["N", 0.1667, 0.3333, 0.4109], ["N", 0.3333, 0.6667, 0.4109], ["N", 0.3333, 0.1667, 0.4109], ["N", 0.5, 0.5, 0.4109], ["N", 0.6667, 0.8333, 0.4109], ["N", 0.5, 0.0, 0.4109], ["N", 0.6667, 0.3333, 0.4109], ["N", 0.8333, 0.6667, 0.4109], ["N", 0.8333, 0.1667, 0.4109], ["Ga", 0.0, 0.5, 0.3699], ["Ga", 0.1667, 0.8333, 0.3699], ["Ga", 0.0, 0.0, 0.3699], ["Ga", 0.1667, 0.3333, 0.3699], ["Ga", 0.3333, 0.6667, 0.3699], ["Ga", 0.3333, 0.1667, 0.3699], ["Ga", 0.5, 0.5, 0.3699], ["Ga", 0.6667, 0.8333, 0.3699], ["Ga", 0.5, 0.0, 0.3699], ["Ga", 0.6667, 0.3333, 0.3699], ["Ga", 0.8333, 0.6667, 0.3699], ["Ga", 0.8333, 0.1667, 0.3699], ["N", 0.1667, 0.6667, 0.3565], ["N", 0.3333, 1.0, 0.3565], ["N", 0.1667, 0.1667, 0.3565], ["N", 0.3333, 0.5, 0.3565], ["N", 0.5, 0.8333, 0.3565], ["N", 0.5, 0.3333, 0.3565], ["N", 0.6667, 0.6667, 0.3565], ["N", 0.8333, 1.0, 0.3565], ["N", 0.6667, 0.1667, 0.3565], ["N", 0.8333, 0.5, 0.3565], ["N", 0.0, 0.8333, 0.3565], ["N", 1.0, 0.3333, 0.3565], ["H", 0.3333, 1.0, 0.3352], ["H", 0.1667, 0.1667, 0.3352], ["H", 0.3333, 0.5, 0.3352], ["H", 0.5, 0.8333, 0.3352], ["H", 0.6667, 0.6667, 0.3352], ["H", 0.6667, 0.1667, 0.3352], ["H", 0.8333, 0.5, 0.3352], ["H", 0.0, 0.8333, 0.3352], ["H", 1.0, 0.3333, 0.3352], ["Ga", 0.0008, 0.5009, 0.9999], ["Ga", 0.171, 0.8375, 0.0005], ["Ga", 0.9994, 0.0034, 0.0006], ["Ga", 0.1665, 0.3346, 0.9993], ["Ga", 0.3347, 0.669, 0.002], ["Ga", 0.3335, 0.1702, 0.9994], ["Ga", 0.5006, 0.503, 0.0005], ["Ga", 0.6657, 0.8342, 0.9984], ["Ga", 0.4984, 0.0023, 0.0011], ["Ga", 0.6696, 0.3397, 0.001], ["Ga", 0.8362, 0.669, 0.0003], ["Ga", 0.8339, 0.1666, 0.0], ["N", 0.1671, 0.669, 0.0136], ["N", 0.3342, 0.0055, 0.0138], ["N", 0.1664, 0.1696, 0.0133], ["N", 0.3326, 0.5004, 0.014], ["N", 0.5012, 0.8365, 0.0134], ["N", 0.5014, 0.3366, 0.0133], ["N", 0.6682, 0.6691, 0.0128], ["N", 0.8303, 0.999, 0.0132], ["N", 0.668, 0.1697, 0.0136], ["N", 0.837, 0.5035, 0.0138], ["N", 0.0025, 0.837, 0.0138], ["N", 0.0, 0.333, 0.0131], ["Ga", 0.1664, 0.667, 0.0545], ["Ga", 0.3334, 0.001, 0.0545], ["Ga", 0.1668, 0.1672, 0.0542], ["Ga", 0.333, 0.4994, 0.0546], ["Ga", 0.5008, 0.834, 0.0544], ["Ga", 0.5001, 0.3335, 0.0542], ["Ga", 0.6671, 0.6673, 0.054], ["Ga", 0.8327, 0.9996, 0.0541], ["Ga", 0.6672, 0.1672, 0.0543], ["Ga", 0.8341, 0.5006, 0.0545], ["Ga", 0.0005, 0.8339, 0.0543], ["Ga", 0.0002, 0.3331, 0.0541], ["N", 0.0, 0.5, 0.0678], ["N", 0.1667, 0.8333, 0.0678], ["N", 0.0, 0.0, 0.0678], ["N", 0.1667, 0.3333, 0.0678], ["N", 0.3333, 0.6667, 0.0678], ["N", 0.3333, 0.1667, 0.0678], ["N", 0.5, 0.5, 0.0678], ["N", 0.6667, 0.8333, 0.0678], ["N", 0.5, 0.0, 0.0678], ["N", 0.6667, 0.3333, 0.0678], ["N", 0.8333, 0.6667, 0.0678], ["N", 0.8333, 0.1667, 0.0678], ["Ga", 0.0, 0.5, 0.1087], ["Ga", 0.1667, 0.8333, 0.1087], ["Ga", 0.0, 0.0, 0.1087], ["Ga", 0.1667, 0.3333, 0.1087], ["Ga", 0.3333, 0.6667, 0.1087], ["Ga", 0.3333, 0.1667, 0.1087], ["Ga", 0.5, 0.5, 0.1087], ["Ga", 0.6667, 0.8333, 0.1087], ["Ga", 0.5, 0.0, 0.1087], ["Ga", 0.6667, 0.3333, 0.1087], ["Ga", 0.8333, 0.6667, 0.1087], ["Ga", 0.8333, 0.1667, 0.1087], ["N", 0.1667, 0.6667, 0.1222], ["N", 0.3333, 1.0, 0.1222], ["N", 0.1667, 0.1667, 0.1222], ["N", 0.3333, 0.5, 0.1222], ["N", 0.5, 0.8333, 0.1222], ["N", 0.5, 0.3333, 0.1222], ["N", 0.6667, 0.6667, 0.1222], ["N", 0.8333, 1.0, 0.1222], ["N", 0.6667, 0.1667, 0.1222], ["N", 0.8333, 0.5, 0.1222], ["N", 0.0, 0.8333, 0.1222], ["N", 1.0, 0.3333, 0.1222], ["Ga", 0.1667, 0.6667, 0.1631], ["Ga", 0.3333, 1.0, 0.1631], ["Ga", 0.1667, 0.1667, 0.1631], ["Ga", 0.3333, 0.5, 0.1631], ["Ga", 0.5, 0.8333, 0.1631], ["Ga", 0.5, 0.3333, 0.1631], ["Ga", 0.6667, 0.6667, 0.1631], ["Ga", 0.8333, 1.0, 0.1631], ["Ga", 0.6667, 0.1667, 0.1631], ["Ga", 0.8333, 0.5, 0.1631], ["Ga", 0.0, 0.8333, 0.1631], ["Ga", 1.0, 0.3333, 0.1631], ["N", 0.0, 0.5, 0.1765], ["N", 0.1667, 0.8333, 0.1765], ["N", 0.0, 0.0, 0.1765], ["N", 0.1667, 0.3333, 0.1765], ["N", 0.3333, 0.6667, 0.1765], ["N", 0.3333, 0.1667, 0.1765], ["N", 0.5, 0.5, 0.1765], ["N", 0.6667, 0.8333, 0.1765], ["N", 0.5, 0.0, 0.1765], ["N", 0.6667, 0.3333, 0.1765], ["N", 0.8333, 0.6667, 0.1765], ["N", 0.8333, 0.1667, 0.1765], ["Ga", 0.0, 0.5, 0.2175], ["Ga", 0.1667, 0.8333, 0.2175], ["Ga", 0.0, 0.0, 0.2175], ["Ga", 0.1667, 0.3333, 0.2175], ["Ga", 0.3333, 0.6667, 0.2175], ["Ga", 0.3333, 0.1667, 0.2175], ["Ga", 0.5, 0.5, 0.2175], ["Ga", 0.6667, 0.8333, 0.2175], ["Ga", 0.5, 0.0, 0.2175], ["Ga", 0.6667, 0.3333, 0.2175], ["Ga", 0.8333, 0.6667, 0.2175], ["Ga", 0.8333, 0.1667, 0.2175], ["N", 0.1667, 0.6667, 0.2309], ["N", 0.3333, 1.0, 0.2309], ["N", 0.1667, 0.1667, 0.2309], ["N", 0.3333, 0.5, 0.2309], ["N", 0.5, 0.8333, 0.2309], ["N", 0.5, 0.3333, 0.2309], ["N", 0.6667, 0.6667, 0.2309], ["N", 0.8333, 1.0, 0.2309], ["N", 0.6667, 0.1667, 0.2309], ["N", 0.8333, 0.5, 0.2309], ["N", 0.0, 0.8333, 0.2309], ["N", 1.0, 0.3333, 0.2309], ["H", 0.3333, 1.0, 0.2523], ["H", 0.1667, 0.1667, 0.2523], ["H", 0.3333, 0.5, 0.2523], ["H", 0.5, 0.8333, 0.2523], ["H", 0.6667, 0.6667, 0.2523], ["H", 0.6667, 0.1667, 0.2523], ["H", 0.8333, 0.5, 0.2523], ["H", 0.0, 0.8333, 0.2523], ["H", 1.0, 0.3333, 0.2523], ["O", 0.6478, 0.1675, 0.9135], ["O", 0.7932, 0.2615, 0.8384], ["O", 0.5057, 0.1593, 0.6746], ["Ti", 0.694, 0.4002, 0.6908], ["Ba", 0.5876, 0.7926, 0.8298], ["Ti", 0.0157, 0.1583, 0.8287], ["O", 0.8795, 0.3447, 0.8858], ["O", 0.2209, 0.3927, 0.7209], ["Ti", 0.0423, 0.3001, 0.7078], ["O", 0.4696, 0.4522, 0.6244], ["O", 0.5937, 0.4817, 0.8613], ["O", 0.4741, 0.2496, 0.8172], ["Ti", 0.8401, 0.9878, 0.755], ["Ba", 0.3475, 0.9515, 0.9154], ["O", 0.8043, 0.6197, 0.7502], ["O", 0.1573, 0.3546, 0.6246], ["O", 0.8669, 0.652, 0.6297], ["Ti", 0.9261, 0.63, 0.795], ["O", 0.4194, 0.5911, 0.867], ["O", 0.3317, 0.2058, 0.9616], ["O", 0.7981, 0.2968, 0.7784], ["O", 0.3242, 0.7036, 0.807], ["O", 0.1799, 0.3529, 0.9596], ["O", 0.1501, 0.1192, 0.8181], ["Ti", 0.784, 0.2343, 0.7424], ["O", 0.8393, 0.5799, 0.6882], ["O", 0.457, 0.7811, 0.9124], ["Ba", 0.8613, 0.5265, 0.9201], ["Ba", 0.8205, 0.86, 0.67], ["Ti", 0.1035, 0.2043, 0.6533], ["O", 0.3936, 0.858, 0.6682], ["O", 0.0104, 0.0482, 0.6296], ["O", 1.0, 0.8157, 0.7926], ["Ti", 0.3457, 0.3526, 0.9428], ["O", 0.9878, 0.9917, 0.962], ["O", 0.6126, 0.645, 0.9117], ["Ti", 0.1278, 0.0005, 0.7881], ["Ti", 0.5236, 0.0276, 0.6941], ["Ti", 0.4599, 0.3194, 0.6459], ["O", 0.2784, 0.251, 0.663], ["O", 0.4101, 0.335, 0.9084], ["O", 0.5689, 0.0458, 0.8118], ["Ti", 0.5031, 0.6868, 0.9368], ["Ti", 0.1623, 0.5067, 0.6463], ["Ba", 0.2558, 0.1295, 0.7136], ["O", 0.6132, 0.1013, 0.7271], ["O", 0.4831, 0.5208, 0.8082], ["O", 0.6742, 0.0548, 0.6723], ["O", 0.4822, 0.5062, 0.9617], ["O", 0.5456, 0.7317, 0.6861], ["O", 0.2041, 0.841, 0.6219], ["O", 0.8658, 0.6799, 0.9622], ["O", 0.2747, 0.9217, 0.8218], ["Ti", 0.3212, 0.9727, 0.6435], ["Ti", 0.6749, 0.1732, 0.644], ["O", 0.1778, 0.859, 0.962], ["O", 0.7925, 0.3621, 0.6637], ["Ti", 0.2222, 0.7297, 0.8323], ["O", 0.5075, 0.0211, 0.625], ["O", 0.7864, 0.8538, 0.7262], ["O", 0.8989, 0.1554, 0.731], ["O", 0.3153, 0.6515, 0.6244], ["Ti", 0.6648, 0.1752, 0.9504], ["Ti", 0.9883, 0.368, 0.8554], ["O", 0.0332, 0.1285, 0.6885], ["Ti", 0.3017, 0.6396, 0.886], ["Ti", 0.2145, 0.7884, 0.6958], ["Ti", 0.3832, 0.5905, 0.7087], ["Ti", 0.9231, 0.5574, 0.6528], ["O", 0.8351, 0.0439, 0.8175], ["O", 0.0338, 0.6309, 0.824], ["O", 0.0188, 0.0507, 0.7659], ["O", 0.3283, 0.7943, 0.8662], ["O", 0.0366, 0.3178, 0.8146], ["O", 0.1029, 0.6248, 0.6688], ["Ti", 0.1835, 0.5252, 0.9438], ["Ti", 0.5725, 0.4426, 0.8229], ["O", 0.7261, 0.0525, 0.7688], ["O", 0.5018, 0.0283, 0.9627], ["O", 0.002, 0.573, 0.7665], ["O", 0.5056, 0.1126, 0.8655], ["O", 0.6148, 0.3046, 0.6254], ["Ti", 0.9213, 0.5613, 0.7332], ["O", 0.7097, 0.0222, 0.8739], ["O", 0.8097, 0.1814, 0.6235], ["O", 0.0043, 0.4965, 0.6244], ["O", 0.0684, 0.7254, 0.7193], ["O", 0.5002, 0.5929, 0.7382], ["O", 0.0553, 0.3473, 0.6702], ["O", 0.5456, 0.4143, 0.6793], ["O", 0.2704, 0.0456, 0.7662], ["Ti", 0.6891, 0.6954, 0.748], ["O", 0.3169, 0.5586, 0.6702], ["O", 0.1526, 0.538, 0.8582], ["O", 0.3373, 0.1343, 0.625], ["O", 0.6398, 0.8164, 0.9598], ["O", 0.811, 0.1518, 0.9611], ["Ba", 0.4066, 0.907, 0.765], ["O", 0.3275, 0.5111, 0.9184], ["Ti", 0.464, 0.7422, 0.6537], ["Ti", 0.4923, 0.504, 0.8887], ["Ba", 0.2564, 0.4637, 0.7812], ["O", 0.0257, 0.4974, 0.9617], ["O", 0.3508, 0.9435, 0.7155], ["Ti", 0.4425, 0.0837, 0.8301], ["O", 0.3079, 0.6871, 0.72], ["O", 0.691, 0.3431, 0.9623], ["O", 0.7233, 0.3704, 0.7269], ["O", 0.022, 0.2242, 0.8644], ["O", 0.719, 0.8098, 0.7767], ["O", 0.0076, 0.8419, 0.9139], ["O", 0.6154, 0.802, 0.6293], ["Ba", 0.8335, 0.9941, 0.9192], ["Ti", 0.0141, 0.8478, 0.9499], ["O", 0.7474, 0.5335, 0.8084], ["Ti", 0.7603, 0.1595, 0.8046], ["Ti", 0.6966, 0.1697, 0.8744], ["O", 0.1961, 0.9221, 0.6741], ["O", 0.1572, 0.6077, 0.9129], ["O", 0.3345, 0.6613, 0.9629], ["O", 0.9567, 0.398, 0.7232]]}, "structure_after_r2scan": {"lattice_angstrom": [[9.567, 5.524, 0.0], [-9.567, 5.524, 0.0], [0.0, 0.0, 47.765]], "sites_fractional": [["Ga", 0.9981, 0.4953, 0.5857], ["Ga", 0.1683, 0.8325, 0.585], ["Ga", 0.0025, 0.0067, 0.5908], ["Ga", 0.1686, 0.3362, 0.5867], ["Ga", 0.3308, 0.6657, 0.5864], ["Ga", 0.334, 0.1623, 0.5858], ["Ga", 0.4988, 0.4966, 0.5875], ["Ga", 0.6591, 0.8281, 0.5907], ["Ga", 0.5014, 0.0017, 0.5859], ["Ga", 0.6606, 0.3296, 0.5871], ["Ga", 0.8382, 0.6653, 0.5893], ["Ga", 0.8323, 0.1671, 0.586], ["N", 0.1638, 0.6631, 0.5729], ["N", 0.3347, 0.9987, 0.5719], ["N", 0.1677, 0.1676, 0.5747], ["N", 0.3356, 0.5012, 0.5736], ["N", 0.4989, 0.8322, 0.5743], ["N", 0.4974, 0.3315, 0.5729], ["N", 0.6693, 0.6661, 0.5763], ["N", 0.8298, 0.9952, 0.5762], ["N", 0.6665, 0.1677, 0.5726], ["N", 0.8306, 0.4969, 0.5744], ["N", 0.0004, 0.8377, 0.5756], ["N", 0.0004, 0.3307, 0.5729], ["Ga", 0.1666, 0.6662, 0.5325], ["Ga", 0.3341, 0.0003, 0.5321], ["Ga", 0.1664, 0.1664, 0.5335], ["Ga", 0.3338, 0.5, 0.533], ["Ga", 0.5004, 0.8334, 0.5333], ["Ga", 0.4998, 0.3332, 0.5327], ["Ga", 0.6673, 0.667, 0.5343], ["Ga", 0.8326, 0.9984, 0.5343], ["Ga", 0.6665, 0.1672, 0.5325], ["Ga", 0.8325, 0.4996, 0.5333], ["Ga", 0.9995, 0.8344, 0.5339], ["Ga", 0.0001, 0.3329, 0.5325], ["N", 0.0, 0.5, 0.5196], ["N", 0.1667, 0.8333, 0.5196], ["N", 0.0, 0.0, 0.5196], ["N", 0.1667, 0.3333, 0.5196], ["N", 0.3333, 0.6667, 0.5196], ["N", 0.3333, 0.1667, 0.5196], ["N", 0.5, 0.5, 0.5196], ["N", 0.6667, 0.8333, 0.5196], ["N", 0.5, 0.0, 0.5196], ["N", 0.6667, 0.3333, 0.5196], ["N", 0.8333, 0.6667, 0.5196], ["N", 0.8333, 0.1667, 0.5196], ["Ga", 0.0, 0.5, 0.4787], ["Ga", 0.1667, 0.8333, 0.4787], ["Ga", 0.0, 0.0, 0.4787], ["Ga", 0.1667, 0.3333, 0.4787], ["Ga", 0.3333, 0.6667, 0.4787], ["Ga", 0.3333, 0.1667, 0.4787], ["Ga", 0.5, 0.5, 0.4787], ["Ga", 0.6667, 0.8333, 0.4787], ["Ga", 0.5, 0.0, 0.4787], ["Ga", 0.6667, 0.3333, 0.4787], ["Ga", 0.8333, 0.6667, 0.4787], ["Ga", 0.8333, 0.1667, 0.4787], ["N", 0.1667, 0.6667, 0.4653], ["N", 0.3333, 1.0, 0.4653], ["N", 0.1667, 0.1667, 0.4653], ["N", 0.3333, 0.5, 0.4653], ["N", 0.5, 0.8333, 0.4653], ["N", 0.5, 0.3333, 0.4653], ["N", 0.6667, 0.6667, 0.4653], ["N", 0.8333, 1.0, 0.4653], ["N", 0.6667, 0.1667, 0.4653], ["N", 0.8333, 0.5, 0.4653], ["N", 0.0, 0.8333, 0.4653], ["N", 1.0, 0.3333, 0.4653], ["Ga", 0.1667, 0.6667, 0.4243], ["Ga", 0.3333, 1.0, 0.4243], ["Ga", 0.1667, 0.1667, 0.4243], ["Ga", 0.3333, 0.5, 0.4243], ["Ga", 0.5, 0.8333, 0.4243], ["Ga", 0.5, 0.3333, 0.4243], ["Ga", 0.6667, 0.6667, 0.4243], ["Ga", 0.8333, 1.0, 0.4243], ["Ga", 0.6667, 0.1667, 0.4243], ["Ga", 0.8333, 0.5, 0.4243], ["Ga", 0.0, 0.8333, 0.4243], ["Ga", 1.0, 0.3333, 0.4243], ["N", 0.0, 0.5, 0.4109], ["N", 0.1667, 0.8333, 0.4109], ["N", 0.0, 0.0, 0.4109], ["N", 0.1667, 0.3333, 0.4109], ["N", 0.3333, 0.6667, 0.4109], ["N", 0.3333, 0.1667, 0.4109], ["N", 0.5, 0.5, 0.4109], ["N", 0.6667, 0.8333, 0.4109], ["N", 0.5, 0.0, 0.4109], ["N", 0.6667, 0.3333, 0.4109], ["N", 0.8333, 0.6667, 0.4109], ["N", 0.8333, 0.1667, 0.4109], ["Ga", 0.0, 0.5, 0.3699], ["Ga", 0.1667, 0.8333, 0.3699], ["Ga", 0.0, 0.0, 0.3699], ["Ga", 0.1667, 0.3333, 0.3699], ["Ga", 0.3333, 0.6667, 0.3699], ["Ga", 0.3333, 0.1667, 0.3699], ["Ga", 0.5, 0.5, 0.3699], ["Ga", 0.6667, 0.8333, 0.3699], ["Ga", 0.5, 0.0, 0.3699], ["Ga", 0.6667, 0.3333, 0.3699], ["Ga", 0.8333, 0.6667, 0.3699], ["Ga", 0.8333, 0.1667, 0.3699], ["N", 0.1667, 0.6667, 0.3565], ["N", 0.3333, 1.0, 0.3565], ["N", 0.1667, 0.1667, 0.3565], ["N", 0.3333, 0.5, 0.3565], ["N", 0.5, 0.8333, 0.3565], ["N", 0.5, 0.3333, 0.3565], ["N", 0.6667, 0.6667, 0.3565], ["N", 0.8333, 1.0, 0.3565], ["N", 0.6667, 0.1667, 0.3565], ["N", 0.8333, 0.5, 0.3565], ["N", 0.0, 0.8333, 0.3565], ["N", 1.0, 0.3333, 0.3565], ["H", 0.3333, 1.0, 0.3352], ["H", 0.1667, 0.1667, 0.3352], ["H", 0.3333, 0.5, 0.3352], ["H", 0.5, 0.8333, 0.3352], ["H", 0.6667, 0.6667, 0.3352], ["H", 0.6667, 0.1667, 0.3352], ["H", 0.8333, 0.5, 0.3352], ["H", 0.0, 0.8333, 0.3352], ["H", 1.0, 0.3333, 0.3352], ["Ga", 0.9999, 0.5, 0.0002], ["Ga", 0.1698, 0.837, 0.0006], ["Ga", 0.998, 0.0025, 0.0004], ["Ga", 0.1659, 0.3341, 0.9992], ["Ga", 0.3335, 0.6684, 0.0021], ["Ga", 0.3328, 0.1701, 0.999], ["Ga", 0.4995, 0.5027, 0.0], ["Ga", 0.6643, 0.8336, 0.9983], ["Ga", 0.497, 0.0013, 0.0014], ["Ga", 0.669, 0.3387, 0.0004], ["Ga", 0.8347, 0.6673, 0.0004], ["Ga", 0.8326, 0.1655, 0.9996], ["N", 0.1662, 0.6685, 0.0137], ["N", 0.3329, 0.0052, 0.0138], ["N", 0.1655, 0.1688, 0.0131], ["N", 0.3319, 0.4999, 0.0139], ["N", 0.5002, 0.8356, 0.0136], ["N", 0.5011, 0.3366, 0.013], ["N", 0.6672, 0.6685, 0.0127], ["N", 0.8294, 0.9984, 0.0131], ["N", 0.6674, 0.1694, 0.0136], ["N", 0.8358, 0.5021, 0.0138], ["N", 0.0011, 0.8361, 0.0137], ["N", 0.9992, 0.3319, 0.013], ["Ga", 0.1663, 0.667, 0.0545], ["Ga", 0.3331, 0.0011, 0.0544], ["Ga", 0.1666, 0.1671, 0.054], ["Ga", 0.3329, 0.4993, 0.0545], ["Ga", 0.5007, 0.8339, 0.0544], ["Ga", 0.5001, 0.3336, 0.054], ["Ga", 0.6668, 0.6672, 0.0539], ["Ga", 0.8325, 0.9996, 0.054], ["Ga", 0.6673, 0.1673, 0.0542], ["Ga", 0.8338, 0.5003, 0.0544], ["Ga", 0.0002, 0.8338, 0.0543], ["Ga", 0.0, 0.3328, 0.054], ["N", 0.0, 0.5, 0.0678], ["N", 0.1667, 0.8333, 0.0678], ["N", 0.0, 0.0, 0.0678], ["N", 0.1667, 0.3333, 0.0678], ["N", 0.3333, 0.6667, 0.0678], ["N", 0.3333, 0.1667, 0.0678], ["N", 0.5, 0.5, 0.0678], ["N", 0.6667, 0.8333, 0.0678], ["N", 0.5, 0.0, 0.0678], ["N", 0.6667, 0.3333, 0.0678], ["N", 0.8333, 0.6667, 0.0678], ["N", 0.8333, 0.1667, 0.0678], ["Ga", 0.0, 0.5, 0.1087], ["Ga", 0.1667, 0.8333, 0.1087], ["Ga", 0.0, 0.0, 0.1087], ["Ga", 0.1667, 0.3333, 0.1087], ["Ga", 0.3333, 0.6667, 0.1087], ["Ga", 0.3333, 0.1667, 0.1087], ["Ga", 0.5, 0.5, 0.1087], ["Ga", 0.6667, 0.8333, 0.1087], ["Ga", 0.5, 0.0, 0.1087], ["Ga", 0.6667, 0.3333, 0.1087], ["Ga", 0.8333, 0.6667, 0.1087], ["Ga", 0.8333, 0.1667, 0.1087], ["N", 0.1667, 0.6667, 0.1222], ["N", 0.3333, 1.0, 0.1222], ["N", 0.1667, 0.1667, 0.1222], ["N", 0.3333, 0.5, 0.1222], ["N", 0.5, 0.8333, 0.1222], ["N", 0.5, 0.3333, 0.1222], ["N", 0.6667, 0.6667, 0.1222], ["N", 0.8333, 1.0, 0.1222], ["N", 0.6667, 0.1667, 0.1222], ["N", 0.8333, 0.5, 0.1222], ["N", 0.0, 0.8333, 0.1222], ["N", 1.0, 0.3333, 0.1222], ["Ga", 0.1667, 0.6667, 0.1631], ["Ga", 0.3333, 1.0, 0.1631], ["Ga", 0.1667, 0.1667, 0.1631], ["Ga", 0.3333, 0.5, 0.1631], ["Ga", 0.5, 0.8333, 0.1631], ["Ga", 0.5, 0.3333, 0.1631], ["Ga", 0.6667, 0.6667, 0.1631], ["Ga", 0.8333, 1.0, 0.1631], ["Ga", 0.6667, 0.1667, 0.1631], ["Ga", 0.8333, 0.5, 0.1631], ["Ga", 0.0, 0.8333, 0.1631], ["Ga", 1.0, 0.3333, 0.1631], ["N", 0.0, 0.5, 0.1765], ["N", 0.1667, 0.8333, 0.1765], ["N", 0.0, 0.0, 0.1765], ["N", 0.1667, 0.3333, 0.1765], ["N", 0.3333, 0.6667, 0.1765], ["N", 0.3333, 0.1667, 0.1765], ["N", 0.5, 0.5, 0.1765], ["N", 0.6667, 0.8333, 0.1765], ["N", 0.5, 0.0, 0.1765], ["N", 0.6667, 0.3333, 0.1765], ["N", 0.8333, 0.6667, 0.1765], ["N", 0.8333, 0.1667, 0.1765], ["Ga", 0.0, 0.5, 0.2175], ["Ga", 0.1667, 0.8333, 0.2175], ["Ga", 0.0, 0.0, 0.2175], ["Ga", 0.1667, 0.3333, 0.2175], ["Ga", 0.3333, 0.6667, 0.2175], ["Ga", 0.3333, 0.1667, 0.2175], ["Ga", 0.5, 0.5, 0.2175], ["Ga", 0.6667, 0.8333, 0.2175], ["Ga", 0.5, 0.0, 0.2175], ["Ga", 0.6667, 0.3333, 0.2175], ["Ga", 0.8333, 0.6667, 0.2175], ["Ga", 0.8333, 0.1667, 0.2175], ["N", 0.1667, 0.6667, 0.2309], ["N", 0.3333, 1.0, 0.2309], ["N", 0.1667, 0.1667, 0.2309], ["N", 0.3333, 0.5, 0.2309], ["N", 0.5, 0.8333, 0.2309], ["N", 0.5, 0.3333, 0.2309], ["N", 0.6667, 0.6667, 0.2309], ["N", 0.8333, 1.0, 0.2309], ["N", 0.6667, 0.1667, 0.2309], ["N", 0.8333, 0.5, 0.2309], ["N", 0.0, 0.8333, 0.2309], ["N", 1.0, 0.3333, 0.2309], ["H", 0.3333, 1.0, 0.2523], ["H", 0.1667, 0.1667, 0.2523], ["H", 0.3333, 0.5, 0.2523], ["H", 0.5, 0.8333, 0.2523], ["H", 0.6667, 0.6667, 0.2523], ["H", 0.6667, 0.1667, 0.2523], ["H", 0.8333, 0.5, 0.2523], ["H", 0.0, 0.8333, 0.2523], ["H", 1.0, 0.3333, 0.2523], ["O", 0.6284, 0.1481, 0.9134], ["O", 0.7932, 0.2568, 0.8403], ["O", 0.4874, 0.1356, 0.6721], ["Ti", 0.7239, 0.4338, 0.6923], ["Ba", 0.5935, 0.7971, 0.8297], ["Ti", 0.0202, 0.1477, 0.828], ["O", 0.8737, 0.3143, 0.8896], ["O", 0.2441, 0.3804, 0.7199], ["Ti", 0.0618, 0.2906, 0.7084], ["O", 0.4861, 0.4603, 0.6254], ["O", 0.5945, 0.4923, 0.8608], ["O", 0.501, 0.2737, 0.8142], ["Ti", 0.8537, 0.9858, 0.7529], ["Ba", 0.3401, 0.9433, 0.9159], ["O", 0.8464, 0.6226, 0.7552], ["O", 0.1612, 0.3546, 0.6251], ["O", 0.8762, 0.6584, 0.6272], ["Ti", 0.9427, 0.6485, 0.7965], ["O", 0.4174, 0.5973, 0.8668], ["O", 0.3315, 0.2056, 0.9613], ["O", 0.8145, 0.3026, 0.7778], ["O", 0.3338, 0.7249, 0.808], ["O", 0.1795, 0.3526, 0.9596], ["O", 0.1678, 0.1324, 0.8159], ["Ti", 0.7967, 0.2279, 0.7422], ["O", 0.8483, 0.6098, 0.6832], ["O", 0.4509, 0.7802, 0.9126], ["Ba", 0.8664, 0.5266, 0.9198], ["Ba", 0.8318, 0.8526, 0.6692], ["Ti", 0.1117, 0.2035, 0.6531], ["O", 0.3927, 0.8542, 0.6673], ["O", 0.0175, 0.0495, 0.6293], ["O", 0.0226, 0.8336, 0.7918], ["Ti", 0.3441, 0.3524, 0.9426], ["O", 0.9829, 0.9873, 0.9619], ["O", 0.6093, 0.6484, 0.9114], ["Ti", 0.1494, 0.0169, 0.786], ["Ti", 0.5283, 0.0263, 0.6939], ["Ti", 0.4704, 0.3207, 0.6458], ["O", 0.2895, 0.2575, 0.6615], ["O", 0.4083, 0.339, 0.908], ["O", 0.588, 0.0597, 0.8102], ["Ti", 0.4981, 0.6873, 0.9368], ["Ti", 0.1702, 0.5075, 0.6474], ["Ba", 0.2957, 0.1558, 0.7125], ["O", 0.6174, 0.1188, 0.7261], ["O", 0.4916, 0.5365, 0.8074], ["O", 0.6791, 0.0587, 0.6723], ["O", 0.4806, 0.5058, 0.9612], ["O", 0.5579, 0.7368, 0.6861], ["O", 0.2126, 0.8468, 0.622], ["O", 0.8626, 0.6743, 0.9623], ["O", 0.294, 0.9537, 0.8188], ["Ti", 0.3346, 0.9811, 0.643], ["Ti", 0.6796, 0.1768, 0.6441], ["O", 0.1735, 0.8562, 0.9621], ["O", 0.7989, 0.3731, 0.665], ["Ti", 0.2368, 0.7708, 0.8311], ["O", 0.5144, 0.0227, 0.6245], ["O", 0.8229, 0.8482, 0.7251], ["O", 0.8918, 0.1383, 0.7261], ["O", 0.319, 0.6461, 0.6249], ["Ti", 0.6592, 0.169, 0.9501], ["Ti", 0.9814, 0.3407, 0.8587], ["O", 0.0539, 0.1277, 0.6889], ["Ti", 0.2895, 0.6305, 0.8858], ["Ti", 0.2149, 0.7938, 0.6924], ["Ti", 0.4121, 0.5833, 0.7106], ["Ti", 0.93, 0.5638, 0.6506], ["O", 0.8396, 0.0349, 0.8173], ["O", 0.0496, 0.6598, 0.8275], ["O", 0.0317, 0.0615, 0.7644], ["O", 0.3068, 0.7874, 0.8668], ["O", 0.0188, 0.3009, 0.8151], ["O", 0.108, 0.6277, 0.6672], ["Ti", 0.1799, 0.523, 0.9441], ["Ti", 0.5839, 0.4632, 0.8222], ["O", 0.7457, 0.0613, 0.7676], ["O", 0.4979, 0.0244, 0.9632], ["O", 0.0418, 0.5813, 0.7739], ["O", 0.5089, 0.1174, 0.8635], ["O", 0.6239, 0.3065, 0.6254], ["Ti", 0.961, 0.5508, 0.74], ["O", 0.6996, 0.0077, 0.8735], ["O", 0.8135, 0.1849, 0.6236], ["O", 0.0082, 0.4923, 0.6243], ["O", 0.0873, 0.6998, 0.7202], ["O", 0.556, 0.5769, 0.7316], ["O", 0.0654, 0.3464, 0.672], ["O", 0.5511, 0.3953, 0.6809], ["O", 0.2888, 0.056, 0.7635], ["Ti", 0.7269, 0.6934, 0.7474], ["O", 0.3209, 0.5671, 0.6728], ["O", 0.1404, 0.5043, 0.863], ["O", 0.3469, 0.1386, 0.6242], ["O", 0.636, 0.816, 0.9599], ["O", 0.8061, 0.1473, 0.9609], ["Ba", 0.4254, 0.9135, 0.7647], ["O", 0.3231, 0.5119, 0.918], ["Ti", 0.4693, 0.7408, 0.6545], ["Ti", 0.4896, 0.5087, 0.8883], ["Ba", 0.2344, 0.4859, 0.7804], ["O", 0.0221, 0.4941, 0.962], ["O", 0.3582, 0.9227, 0.7149], ["Ti", 0.4686, 0.1088, 0.8271], ["O", 0.355, 0.6673, 0.7321], ["O", 0.688, 0.3384, 0.9617], ["O", 0.7733, 0.3927, 0.726], ["O", 0.0206, 0.1976, 0.8645], ["O", 0.7316, 0.8123, 0.7736], ["O", 0.0011, 0.8334, 0.914], ["O", 0.6183, 0.8011, 0.6292], ["Ba", 0.8289, 0.9871, 0.919], ["Ti", 0.009, 0.8429, 0.95], ["O", 0.7664, 0.5664, 0.8107], ["Ti", 0.7862, 0.1711, 0.8047], ["Ti", 0.6904, 0.1574, 0.8754], ["O", 0.1962, 0.9255, 0.6743], ["O", 0.1532, 0.6104, 0.9141], ["O", 0.3305, 0.6588, 0.9631], ["O", 0.9952, 0.3926, 0.731]]}, "definitions": "The barrier for holes is the channel's valence edge less the insulator's, and that for electrons is the insulator's conduction edge less the channel's. By our own rule, the glass's valence edge passes over one filled level for every 20 anions, which in oxides usually puts it 0.2 to 0.7 eV under the highest, and with nitrogen can put it further. Its conduction edge passes over up to as many empty levels that are spread over fewer than ten atoms.", "run_times": ["r²SCAN and HSE06 on the channel's crystal (4 atoms): 11 s on 16 vCPUs (Intel Xeon).", "melt, quench and vibrations of the glass with PET-MAD, 6 runs (98 atoms): 1,739 to 1,841 s each on 4 vCPUs (AMD EPYC).", "r²SCAN relaxation of the glass in the DFT code, 6 runs (98 atoms): 158 to 396 s each on 16 vCPUs (AMD EPYC).", "levels of the glass in the DFT code, once with HSE06 and twice with dielectric-dependent PBE0, 6 runs (98 atoms): 265 to 451 s each on 16 vCPUs (AMD EPYC, Intel Xeon).", "melt and quench of the insulator on the channel with PET-MAD, 10 runs (289 atoms): 745 to 2,217 s each on 16 vCPUs (AMD EPYC, Intel Xeon).", "r²SCAN relaxation of the stack in the DFT code, 10 runs (379 atoms): 471 to 1,445 s each on 16 vCPUs (AMD EPYC)."]}